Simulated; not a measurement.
{"formula": "Ba2HfOS3", "space_group": "Immm", "property": "refractive index and optical absorption", "method": {"name": "r²SCAN by independent particles, moved to HSE06's gap, without excitons, local fields, phonons or spin–orbit coupling", "program": "dft", "known_error": "In our tests on 54 crystals with direct gaps over 1.2 eV, it missed the refractive index measured below the gap by 3% on average, while Abbe numbers were about a quarter too high, and absorption near the edge was often only half the measured."}, "notes": ["The onsets share the error of HSE06's gap. In our tests on 150 semiconductors to which it gave 1 to 4 eV, HSE06 missed the measured gap by 0.3 eV on average, and was up to about 1 eV too narrow in ionic ones.", "The remaining notes are on the crystal's structure and ground state.", "The gap in r²SCAN is typically 20 to 30% too narrow, by our tests."], "values": {"refractive_index_at_long_wavelengths": 2.3, "electronic_permittivity": 5.29, "refractive_index_at_589_nm": 2.42, "refractive_index_at_589_nm_by_polarisation": {"along a": 2.3, "along b": 2.49, "along c": 2.47}, "birefringence_at_long_wavelengths": 0.144, "birefringence_at_589_nm": 0.197, "abbe_number": null, "onset_of_direct_absorption_at_1_per_μm_eV": 2.85, "onset_above_band_gap_eV": 0.21, "onset_of_direct_absorption_at_10_per_μm_eV": 3.71, "direct_absorption_at_589_nm_per_μm": 0, "efficiency_of_an_ideal_solar_cell_0.5_μm_thick_by_direct_absorption_percent": 5.9}, "structure": {"cell": {"a": 4.142, "b": 5.037, "c": 16.272}, "sites": [["Ba", "4i", 0, 0, 0.3543], ["Hf", "2a", 0, 0, 0], ["O", "2b", 0, 0.5, 0.5], ["S", "2d", 0.5, 0, 0.5], ["S", "4i", 0, 0, 0.16]], "relaxed_in": "r²SCAN", "starting_structure": "a calculated one from the Alexandria database"}, "ground_state": {"method": "r²SCAN", "program": "dft", "energy_above_hull_meV_per_atom": 53, "magnetic_order": "none"}, "notes_on_the_results": {"notes": ["Every transition is moved up by 0.61 eV, which makes the least direct gap 2.64 eV, as in HSE06. That is also its band gap.", "The transition across r²SCAN's least direct gap, at Γ, is forbidden or nearly so: its Kane energy 2|p|²/m is under 0.01 eV. The first transition at that point whose mean Kane energy is 1 eV or more lies 0.25 eV higher.", "Some polarisation reaches 1 per μm at 2.80 eV, and at 3.42 eV all of them do, a spread of 0.62 eV. By axis, it is first reached at 3.42 eV along a, 2.80 eV along b and 2.89 eV along c.", "Up to 10 eV, the mean ε₂, smoothed, has peaks of 5.9 at 5.1 eV and 7.9 at 6.9 eV.", "The mean index rises by 0.1129 from 656 to 486 nm, for an Abbe number of 12.6, which doesn't count, since the crystal absorbs at or near those wavelengths.", "Sunlight (AM1.5G) offers 4.6 mA/cm² above the band gap of 2.64 eV, of which a film 500 nm thick on a mirror, with no reflection at its front, absorbs 2.8. With only the radiative loss of a perfect absorber with that gap, a film's efficiency would be 5.9%."]}, "run_times": {"this_property": ["HSE06 single point with band energies (7 atoms, 64 k-points, bands at 2 k-points): 15 s on 16 vCPUs (AMD EPYC).", "r²SCAN single point with independent-particle optics, 2 runs (7 atoms, 144 k-points): 14 s (1 k-point for the optics, 28 empty bands) and 2.6 min (47 empty bands) on 4 vCPUs (AMD EPYC).", "Together these used 15 vCPU-minutes."]}}